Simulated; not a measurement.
{"formula": "Pt2CrSe6", "space_group": "C2/m", "property": "magnetic ground state among collinear orders", "method": {"name": "r²SCAN+rVV10", "program": "dft", "known_error": "On metals of V to Ni other than oxides and halides in our tests, it told rightly whether a magnet has a net moment or is an antiferromagnet in 82 of 96, made strong magnets' net moments 14% too large on average, and gave moments to 13 of 22 that have no magnetic order. Its competing phases and elements may have used one too. Put on one zero, their energies agreed within 0.13 meV per atom in nine of ten, but about one magnetic run in fifty ended in another state."}, "notes": ["The moments are spins alone, and a site's is that within a sphere whose radius is about 0.4 of its atom's shortest bond.", "A label such as Se1 counts that element's sites, in the structure's order.", "The values with spin–orbit coupling rest on a further run, with no atom moved and the spins started along c. All the others leave it out.", "The polarisation is averaged over about 0.1 eV.", "Moments that are too large can reverse the polarisation's sign, as they do in iron.", "In our tests, without rVV10, r²SCAN made most magnetic metals' net moments too large, a few by over half. A weak moment can be several times too large, and even a large one may not be real.", "Without a U, r²SCAN+rVV10 can turn an insulating sulfide or selenide with moments into a metal, as r²SCAN did GaV₄S₈ in our tests, though most such metals had no gap in HSE06 either."], "caution": "Some of these results are doubtful; see the notes after them.", "structure": {"cell": {"a": 11.425, "b": 3.69, "c": 10.235, "beta": 115.25}, "sites": [["Pt", "4i", 0.3367, 0, 0.67], ["Cr", "2a", 0, 0, 0], ["Se", "4i", 0.001, 0, 0.7544], ["Se", "4i", 0.3266, 0, 0.4205], ["Se", "4i", 0.3347, 0, 0.914]], "relaxed_in": "r²SCAN+rVV10", "starting_structure": "a calculated one from the Alexandria database"}, "values": {"magnetic_order": "ferromagnetic", "kind_of_order_is_decided_in_this_method": true, "net_moment_μB_per_formula_unit": 2.61, "magnetisation_T": 0.16, "site_moments_μB": {"Cr": 2.81, "Se1": -0.07, "Se3": -0.12}, "spin_polarisation_at_fermi_level_percent": 28, "with_spin_orbit": {"sizes_of_spin_moments_μB": {"Cr": 2.82}, "net_spin_moment_μB_per_formula_unit": 2.65}, "without_it_on_the_same_k_points": {"sizes_of_spin_moments_μB": {"Cr": 2.81}, "net_spin_moment_μB_per_formula_unit": 2.58}, "list_of_orders": [{"order": "parallel spins", "energy_meV_per_magnetic_atom": 0}, {"order": "spins opposed in none of the Cr–Cr pairs at 3.70 Å, half at 5.98 Å and none at 9.53 Å", "energy_meV_per_magnetic_atom": 6.0}, {"order": "spins opposed in none of the Cr–Cr pairs at 3.70 Å, none at 5.98 Å and all at 9.53 Å", "energy_meV_per_magnetic_atom": 7.5}, {"order": "spins opposed in none of the Cr–Cr pairs at 3.70 Å, all at 5.98 Å and all at 9.53 Å", "energy_meV_per_magnetic_atom": 15.3}, {"order": "spins opposed in all of the Cr–Cr pairs at 3.70 Å, half at 5.98 Å and half at 9.53 Å", "energy_meV_per_magnetic_atom": 55}]}, "ground_state": {"method": "r²SCAN+rVV10", "program": "dft", "energy_above_hull_meV_per_atom": 39}, "notes_on_the_results": {"notes": ["By their coarse meshes of k-points, the list's energies can be several meV off.", "This is the lowest state found from nine collinear starts. The list's distances and energies, per Cr, are from rougher runs with fewer k-points, on the structure relaxed from parallel spins. With the two compared states relaxed and with the full k-points, the best other state lies 5.7 meV per Cr higher. The list leaves out further states, from +17.9 up."]}}